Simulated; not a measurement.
{"formula": "HfPdGa", "space_group": "P-62c", "property": "shifts of the vibrations at Γ with pressure", "method": {"name": "harmonic modes at Γ, from force constants by perturbation theory in r²SCAN, in cells with 2% less and more volume, with the shape and atoms relaxed", "program": "The DFT code, with our own scripts for the modes and their slopes", "known_error": "In our only test on a metal, Sb, the slope was nearly twice the measured one, while in 14 insulators without moments, half of 62 measured slopes, all under 10 cm⁻¹ per GPa, were met within 0.4."}, "notes": ["A Grüneisen parameter is −d ln ν/d ln V, and a slope is that times the frequency over the bulk modulus, both at zero pressure and 0 K.", "Under 50 cm⁻¹ neither a Grüneisen parameter nor a slope counts as a value, since a small error in the forces can change them much.", "In our tests, two codes' Grüneisen parameters differed by up to 0.15 for lines above 170 cm⁻¹, and mostly by up to 0.4 for those from 90 to 150, and none under 90 was compared. For a line near 90 cm⁻¹ that pressure softens fast, they were −5.9 and −4.4.", "In our tests on 20 non-magnetic metals in r²SCAN, 1.5 times the k-points along each axis changed the highest line's Grüneisen parameter by 3% or less in 18, and by 10 and 14% in the other two.", "The k-points can move a metal's low modes far: in our tests a denser mesh raised one by half in one metal, and made a large imaginary one real in another.", "The values leave out spin–orbit coupling."], "caution": "Some of these results are doubtful; see the notes after them.", "values": {"highest_mode_slope_cm-1_per_GPa": 2.9, "highest_mode_gruneisen_parameter": 1.96, "least_gruneisen_parameter_of_modes_from_50_cm-1": 1.3, "modes": [{"frequency_cm-1": 49, "symmetry": "A1″", "allowed_in": "neither Raman nor infrared", "gruneisen_parameter": null, "slope_cm-1_per_GPa": null, "kinetic_energy_and_motion": "Pd 61%, Ga 38%"}, {"frequency_cm-1": 76, "symmetry": "A1′", "allowed_in": "Raman", "gruneisen_parameter": 1.8, "slope_cm-1_per_GPa": 0.9, "kinetic_energy_and_motion": "Hf 74%, Pd 26%"}, {"frequency_cm-1": 85, "symmetry": "E′", "allowed_in": "Raman and infrared", "gruneisen_parameter": 2.1, "slope_cm-1_per_GPa": 1.1, "kinetic_energy_and_motion": "Hf 73%, Pd 19%"}, {"frequency_cm-1": 88, "symmetry": "E′", "allowed_in": "Raman and infrared", "gruneisen_parameter": 2.0, "slope_cm-1_per_GPa": 1.1, "kinetic_energy_and_motion": "Hf 80%, Ga 17%"}, {"frequency_cm-1": 90, "symmetry": "E″", "allowed_in": "Raman", "gruneisen_parameter": 2.5, "slope_cm-1_per_GPa": 1.4, "kinetic_energy_and_motion": "Hf 95%"}, {"frequency_cm-1": 91, "symmetry": "A2′", "allowed_in": "neither Raman nor infrared", "gruneisen_parameter": 2.2, "slope_cm-1_per_GPa": 1.3, "kinetic_energy_and_motion": "Hf 83%, Pd 16%"}, {"frequency_cm-1": 99, "symmetry": "A1′", "allowed_in": "Raman", "gruneisen_parameter": 2.0, "slope_cm-1_per_GPa": 1.3, "kinetic_energy_and_motion": "Hf 82%"}, {"frequency_cm-1": 106, "symmetry": "E″", "allowed_in": "Raman", "gruneisen_parameter": 2.3, "slope_cm-1_per_GPa": 1.6, "kinetic_energy_and_motion": "Hf 90%"}, {"frequency_cm-1": 106, "symmetry": "E′", "allowed_in": "Raman and infrared", "gruneisen_parameter": 1.4, "slope_cm-1_per_GPa": 0.9, "kinetic_energy_and_motion": "Pd 49%, Ga 27%, Hf 24%"}, {"frequency_cm-1": 107, "symmetry": "A2″", "allowed_in": "infrared", "gruneisen_parameter": 1.3, "slope_cm-1_per_GPa": 0.9, "kinetic_energy_and_motion": "Pd 61%, Ga 31%"}, {"frequency_cm-1": 109, "symmetry": "A2′", "allowed_in": "neither Raman nor infrared", "gruneisen_parameter": 2.1, "slope_cm-1_per_GPa": 1.5, "kinetic_energy_and_motion": "Hf 66%, Ga 33%"}, {"frequency_cm-1": 113, "symmetry": "E′", "allowed_in": "Raman and infrared", "gruneisen_parameter": 1.7, "slope_cm-1_per_GPa": 1.2, "kinetic_energy_and_motion": "Hf 66%, Ga 17%, Pd 16%"}, {"frequency_cm-1": 120, "symmetry": "E″", "allowed_in": "Raman", "gruneisen_parameter": 1.8, "slope_cm-1_per_GPa": 1.4, "kinetic_energy_and_motion": "Pd 50%, Ga 47%"}, {"frequency_cm-1": 120, "symmetry": "E′", "allowed_in": "Raman and infrared", "gruneisen_parameter": 1.9, "slope_cm-1_per_GPa": 1.4, "kinetic_energy_and_motion": "Pd 44%, Hf 32%, Ga 23%"}, {"frequency_cm-1": 125, "symmetry": "A1″", "allowed_in": "neither Raman nor infrared", "gruneisen_parameter": 2.0, "slope_cm-1_per_GPa": 1.6, "kinetic_energy_and_motion": "Pd 97%"}, {"frequency_cm-1": 134, "symmetry": "A2″", "allowed_in": "infrared", "gruneisen_parameter": 2.5, "slope_cm-1_per_GPa": 2.1, "kinetic_energy_and_motion": "Pd 51%, Hf 34%"}, {"frequency_cm-1": 142, "symmetry": "E′", "allowed_in": "Raman and infrared", "gruneisen_parameter": 2.4, "slope_cm-1_per_GPa": 2.1, "kinetic_energy_and_motion": "Hf 47%, Pd 40%"}, {"frequency_cm-1": 147, "symmetry": "E″", "allowed_in": "Raman", "gruneisen_parameter": 1.8, "slope_cm-1_per_GPa": 1.7, "kinetic_energy_and_motion": "Pd 77%, Ga 22%"}, {"frequency_cm-1": 148, "symmetry": "A2′", "allowed_in": "neither Raman nor infrared", "gruneisen_parameter": 2.4, "slope_cm-1_per_GPa": 2.3, "kinetic_energy_and_motion": "Pd 71%, Hf 22%"}, {"frequency_cm-1": 151, "symmetry": "E″", "allowed_in": "Raman", "gruneisen_parameter": 2.0, "slope_cm-1_per_GPa": 1.9, "kinetic_energy_and_motion": "Ga 88%"}, {"frequency_cm-1": 153, "symmetry": "A1″", "allowed_in": "neither Raman nor infrared", "gruneisen_parameter": 1.9, "slope_cm-1_per_GPa": 1.9, "kinetic_energy_and_motion": "Hf 91%"}, {"frequency_cm-1": 163, "symmetry": "A1′", "allowed_in": "Raman", "gruneisen_parameter": 2.8, "slope_cm-1_per_GPa": 2.9, "kinetic_energy_and_motion": "Pd 66%, Hf 34%"}, {"frequency_cm-1": 164, "symmetry": "E′", "allowed_in": "Raman and infrared", "gruneisen_parameter": 2.3, "slope_cm-1_per_GPa": 2.4, "kinetic_energy_and_motion": "Pd 82%"}, {"frequency_cm-1": 168, "symmetry": "A2′", "allowed_in": "neither Raman nor infrared", "gruneisen_parameter": 1.7, "slope_cm-1_per_GPa": 1.8, "kinetic_energy_and_motion": "Ga 93%"}, {"frequency_cm-1": 169, "symmetry": "A2″", "allowed_in": "infrared", "gruneisen_parameter": 2.0, "slope_cm-1_per_GPa": 2.1, "kinetic_energy_and_motion": "Ga 81%"}, {"frequency_cm-1": 191, "symmetry": "E″", "allowed_in": "Raman", "gruneisen_parameter": 2.04, "slope_cm-1_per_GPa": 2.5, "kinetic_energy_and_motion": "Ga 70%, Pd 30%"}, {"frequency_cm-1": 192, "symmetry": "A2′", "allowed_in": "neither Raman nor infrared", "gruneisen_parameter": 1.8, "slope_cm-1_per_GPa": 2.2, "kinetic_energy_and_motion": "Ga 65%, Hf 24%"}, {"frequency_cm-1": 194, "symmetry": "E′", "allowed_in": "Raman and infrared", "gruneisen_parameter": 2.09, "slope_cm-1_per_GPa": 2.6, "kinetic_energy_and_motion": "Ga 51%, Pd 47%"}, {"frequency_cm-1": 197, "symmetry": "A2″", "allowed_in": "infrared", "gruneisen_parameter": 2.04, "slope_cm-1_per_GPa": 2.6, "kinetic_energy_and_motion": "Ga 54%, Pd 44%"}, {"frequency_cm-1": 200, "symmetry": "A1′", "allowed_in": "Raman", "gruneisen_parameter": 1.96, "slope_cm-1_per_GPa": 2.5, "kinetic_energy_and_motion": "Ga 89%"}, {"frequency_cm-1": 203, "symmetry": "E′", "allowed_in": "Raman and infrared", "gruneisen_parameter": 2.2, "slope_cm-1_per_GPa": 2.8, "kinetic_energy_and_motion": "Ga 56%, Pd 34%"}, {"frequency_cm-1": 206, "symmetry": "E″", "allowed_in": "Raman", "gruneisen_parameter": 2.14, "slope_cm-1_per_GPa": 2.8, "kinetic_energy_and_motion": "Ga 62%, Pd 28%"}, {"frequency_cm-1": 212, "symmetry": "E′", "allowed_in": "Raman and infrared", "gruneisen_parameter": 2.12, "slope_cm-1_per_GPa": 2.9, "kinetic_energy_and_motion": "Ga 63%, Pd 36%"}, {"frequency_cm-1": 235, "symmetry": "A1″", "allowed_in": "neither Raman nor infrared", "gruneisen_parameter": 1.96, "slope_cm-1_per_GPa": 2.9, "kinetic_energy_and_motion": "Ga 61%, Pd 34%"}], "bulk_modulus_GPa": 157, "percent_change_of_axes_for_1_percent_of_volume": {"a": 0.29, "c": 0.41}}, "structure": {"cell": {"a": 7.152, "c": 6.922}, "sites": [["Hf", "6h", 0.0216, 0.409, 0.25], ["Pd", "2b", 0, 0, 0.25], ["Pd", "4f", "1/3", "2/3", 0.5318], ["Ga", "6g", 0.7314, 0, 0]], "relaxed_in": "r²SCAN", "starting_structure": "a measured one from the Crystallography Open Database"}, "ground_state": {"method": "r²SCAN", "program": "dft", "energy_above_hull_meV_per_atom": 5, "magnetic_order": "none"}, "notes_on_the_results": {"notes": ["If it's really a metal, free electrons largely hide the infrared lines.", "A separate calculation of its harmonic spectrum, by frozen waves, found no imaginary mode at its own wavevectors.", "The remaining notes are on the crystal's structure and ground state.", "The crystal lies 5 meV per atom above another structure of this formula, one built by analogy with a form of HfPdGe, in space group P2_1/m."]}, "run_times": {"this_property": ["r²SCAN relaxation in a fixed cell, 7 runs (18 atoms, 7×7×7 k-mesh): from 22 s (2 steps) to 65 s (4 steps) on 16 vCPUs, summing to 5.5 min.", "r²SCAN DFPT Γ-point phonons with their ground state, 3 runs (18 atoms, 7×7×7 k-mesh): 1.7 to 4.3 h each on 16 vCPUs (Intel Xeon), summing to 8.6 h.", "Together these used 139 vCPU-hours."]}}